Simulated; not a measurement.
{"subject": "Segregation of O as an interstitial to the (112)[1-10] symmetric tilt boundary of CuAl2 (θ phase)", "series": ["Guests as interstitials at the (112)[1-10] symmetric tilt boundary of CuAl2 (θ phase), in which the guest changes", "O as an interstitial at the grain boundaries of CuAl2 (θ phase), in which the boundary changes"], "method": "Plane-wave PAW r²SCAN, at a cutoff of 540 eV, with no spin–orbit coupling, zero-point energy or entropy. The periodic cell has 138 sites and one guest for every 0.83 nm² of the boundary, 9.8 Å from its images. Its size is fixed, and its second boundary, whose atoms are held, is 12.1 Å away. The learned potential PET-MAD proposed forms at the boundary from 66 starts. r²SCAN relaxed 6 of those forms, mostly the likeliest to be lowest. The perfect crystal, in a cell of 96 sites, was searched likewise. Throughout, the perfect crystal included, the guest is an added atom. It may prefer another sort of site, which isn't compared here. A guest beside a vacancy wasn't tried, and a large one may lie lower there. Relaxations ran to 0.015 eV/Å, looser than the program's default, on 6 k-points with a Gaussian smearing of 0.25 eV. Each energy is a single point on 31 k-points, at a smearing of 0.15 eV, with a search for lower electronic states, extrapolated to no smearing. In those the program solves a few k-points and interpolates to the rest, which isn't its default, and the search's trials take a coarser mesh. The other cells' meshes are about as dense. The other methods are such single points on r²SCAN's lowest structures, scaled to their own volume of CuAl2: PBEsol (510 eV, lengths × 1.0011) and RPBE (510 eV, lengths × 1.0199). Neighbours are an element's atoms up to 1.25 times as far as its nearest. A Bader charge is left out where the program warned that the basins are ill-defined. A segregation energy is a form's energy less that of the guest's lowest form in the perfect crystal, so a negative one means that the boundary binds it. Whether the guest would dissolve or precipitate isn't tested.", "known_errors": "In our tests on 6 cases in conducting compounds, twice the area moved the lowest segregation energy by 0.03 eV on average (3% of the mean size, and at most 0.05 eV), and the change in the work of separation by 0.02 eV on average (2% of the mean size, and at most 0.03 eV). Harder searches on other potentials found a form over 0.05 eV lower, in the bulk or at the boundary, in 1 of 20 random cases, and on the faces in 1 of 20. The wider cells were of NiAl, RuAl and TiN, the searches were in those, ZrN and TaN, and neither had a silicide or an antisite. An added guest in a conducting compound has many forms. ", "lab_check": "Too few measurements could be compared to pass or fail our segregation energies in conducting compounds. Against the only one, a loosely measured free energy in NiAl, r²SCAN bound the guest too strongly, by 438% of the measured size.", "clean_boundary": {"method": "r²SCAN", "crystal": "θ phase", "disorientation_deg": 59.03, "energy_J_m2": 0.232, "excess_volume_A": 0.06, "work_of_separation_J_m2": 2.27, "roomiest_hole_radius_A": 2.33, "roomiest_hole_radius_in_the_bulk_A": 1.85, "repeat_in_coincidence_cells": 2, "found_by": "A search of 14,672 trials on interatomic potentials, ranked by the learned PET-MAD, varied the grains' slide, the boundary's number of atoms and its repeat, at the crystal's composition. r²SCAN relaxed the lowest candidates, and this is the lowest of those that ended soundly, or the simplest that ties with it."}, "in_the_perfect_crystal": [{"form": "interstitial", "r²SCAN": {"nearest_site_of_the_clean_cell_A": 1.81, "guest_to_neighbours_A": {"Al": [1.92, 1.92, 1.92, 1.92]}, "guest_Voronoi_volume_A3": 10.5, "largest_move_of_the_host_A": 0.2}}], "at_the_boundary": [{"form": "interstitial, 1.3 Å from the plane", "such_places_per_nm2": 1.21, "r²SCAN": {"nearest_site_of_the_clean_cell_A": 1.49, "guest_to_neighbours_A": {"Al": [1.77, 1.8, 1.82]}, "guest_Voronoi_volume_A3": 12.0, "largest_move_of_the_host_A": 0.29, "segregation_energy_eV": -0.2}}, {"form": "interstitial, 1.3 Å from the plane", "such_places_per_nm2": 1.21, "r²SCAN": {"nearest_site_of_the_clean_cell_A": 1.41, "guest_to_neighbours_A": {"Al": [1.77, 1.81, 1.82]}, "guest_Voronoi_volume_A3": 11.7, "largest_move_of_the_host_A": 0.46, "guest_Bader_charge_e": -1.84, "segregation_energy_eV": -0.15}}, {"form": "interstitial, 1.0 Å from the plane", "such_places_per_nm2": 1.21, "r²SCAN": {"nearest_site_of_the_clean_cell_A": 1.57, "guest_to_neighbours_A": {"Al": [1.78, 1.78, 1.78]}, "guest_Voronoi_volume_A3": 12.3, "largest_move_of_the_host_A": 0.33, "guest_Bader_charge_e": -1.86, "segregation_energy_eV": 0.02}}, {"form": "interstitial, 0.9 Å from the plane", "such_places_per_nm2": 1.21, "r²SCAN": {"nearest_site_of_the_clean_cell_A": 1.45, "guest_to_neighbours_A": {"Al": [1.77, 1.81, 1.82]}, "guest_Voronoi_volume_A3": 11.4, "largest_move_of_the_host_A": 0.71, "segregation_energy_eV": 0.05}}, {"form": "interstitial, 2.9 Å from the plane", "such_places_per_nm2": 1.21, "r²SCAN": {"nearest_site_of_the_clean_cell_A": 1.65, "guest_to_neighbours_A": {"Al": [1.85, 1.86, 1.94, 1.97]}, "guest_Voronoi_volume_A3": 10.3, "largest_move_of_the_host_A": 0.22, "segregation_energy_eV": 0.07}}, {"form": "interstitial, 2.9 Å from the plane", "such_places_per_nm2": 1.21, "r²SCAN": {"nearest_site_of_the_clean_cell_A": 1.68, "guest_to_neighbours_A": {"Al": [1.85, 1.86, 1.95, 1.97]}, "guest_Voronoi_volume_A3": 10.3, "largest_move_of_the_host_A": 0.22, "segregation_energy_eV": 0.08}}], "lowest_form": {"segregation_energy_eV": {"r²SCAN": -0.2, "PBEsol": -0.15, "RPBE": -0.23}, "agreement": "The methods agree on the sign. In r²SCAN, PBEsol and RPBE the boundary binds the guest. They span 0.08 eV, or 35% of the largest."}, "cohesion": {"method": "The cell is parted at the weakest cut that was found for the clean boundary (others may be as weak) by 13 Å of vacuum, with a dipole correction, and relaxed. The change in the work of separation is the guest's energy on the faces less that in its lowest form at the boundary (Rice and Wang's measure), so a positive one strengthens it and a negative one embrittles it. This is ideal brittle parting, with no plasticity, and it matters only as far as the guest gathers there. r²SCAN relaxed 4 of the potential's forms on the faces.", "lab_check": "Too few measurements could be compared to pass or fail our changes to cohesion in conducting compounds. r²SCAN had the right sign for 0 of 2 guests that mechanical tests find to strengthen NiAl's boundaries, or for 2 of 2 with the guest left where the cut finds it. No other compound was checked.", "doubts": ["Some of these results are doubtful; see the notes after them."], "with_the_guest_in_its_lowest_form_on_or_just_under_either_face": {"form": "added, 0.6 Å beneath the outermost plane of a face that ends in Al, though open to the vacuum", "r²SCAN": {"guest_to_neighbours_A": {"Al": [1.76, 1.84, 1.85]}, "largest_move_of_the_host_A": 0.26, "guest_Bader_charge_e": -1.83, "change_in_work_function_eV": -0.03, "segregation_energy_eV": -0.34}, "change_in_work_of_separation_eV_per_guest": {"r²SCAN": -0.14, "PBEsol": -0.27, "RPBE": -0.27}, "at_this_coverage": {"r²SCAN": {"J_m2": -0.03, "percent_of_the_clean_work": -1.2}}, "agreement": "The methods agree on the sign. In r²SCAN, PBEsol and RPBE it lowers the work of separation of the boundary. They span 0.13 eV, or 48% of the largest."}, "with_the_guest_left_where_that_cut_finds_it": {"form": "added, 0.8 Å beneath the outermost plane of a face that ends in Al, though open to the vacuum", "r²SCAN": {"guest_to_neighbours_A": {"Al": [1.77, 1.8, 1.91]}, "largest_move_of_the_host_A": 0.45, "guest_Bader_charge_e": -1.84, "change_in_work_function_eV": -0.13, "segregation_energy_eV": -0.08}, "change_in_work_of_separation_eV_per_guest": {"r²SCAN": 0.12, "PBEsol": -0.03, "RPBE": -0.01}, "at_this_coverage": {"r²SCAN": {"J_m2": 0.02, "percent_of_the_clean_work": 1.0}}, "agreement": "In r²SCAN it raises the work of this parting, which isn't the easiest. In PBEsol and RPBE the value is within 0.05 eV of zero. They span 0.15 eV, or 125% of the largest."}, "notes_on_the_results": {"doubts": ["So its faces are metastable, and the value of a guest that disturbs them is unsure by up to about 0.7 eV."]}}, "structure": {"about": "The lowest form at the boundary, relaxed in r²SCAN, in Å, from the guest outwards. The boundary is normal to z.", "cell": [[8.487, 4.875, 0.0], [0.0, 9.75, 0.0], [0.0, 0.0, 24.134]], "atoms": "O 0.00 0.00 0.00; Al 0.22 1.72 0.36; Al -0.94 -1.01 1.15; Al 0.14 -1.09 -1.45; Al -2.80 0.18 -1.03; Al 2.30 -1.29 1.53; Cu -2.05 -2.29 -0.65; Al 3.04 0.03 -0.80; Al 0.87 0.23 3.16; Cu -2.04 2.59 -0.69; Cu 2.25 -2.42 -0.67; Al -1.17 1.35 -2.91; Cu 2.28 2.46 -0.70; Al 1.50 1.30 -2.84; Al -2.07 1.35 2.49; Al 0.06 -3.53 0.01; Cu -3.33 -0.56 1.24; Cu -1.94 -1.14 -2.86; Cu 0.19 -2.30 2.83; Cu 0.08 2.55 2.78; Cu 2.25 -1.18 -2.80; Al 0.13 3.80 -1.47; Al -1.08 3.98 1.10; Al 2.21 3.36 1.57; Al -2.05 -1.08 3.74; Al 0.15 -1.22 -4.27; Al -4.07 1.87 0.59; Al -2.03 -3.48 2.33; Al -1.16 -3.54 -2.89; Al 3.61 0.31 3.15; Al 1.49 -3.61 -2.80; Cu -1.97 3.72 -2.88; Al -4.15 -2.95 0.59; Cu 2.28 3.71 -2.81; Cu 0.08 -1.12 5.06; Al -4.09 -2.42 -2.20; Al -4.11 2.45 -2.20; Al -0.72 1.35 5.08; Cu -1.97 0.04 -4.97; Cu 2.28 0.02 -4.90; Al -4.09 0.11 -3.54; Al 2.21 -2.36 4.39; Al -2.69 -4.67 -0.99; Al 2.19 2.56 4.35; Cu -4.19 -2.22 2.93; Al 0.15 3.65 -4.27; Al 0.14 1.30 -5.58; Al 2.92 4.88 -0.70; Al 0.64 5.02 3.06; Al -2.74 -2.38 -4.94; Al 2.18 0.20 5.76; Al -2.74 2.48 -4.95; Al -0.70 -3.51 5.07; Al 3.03 -2.42 -4.89; Al 3.04 2.46 -4.90; Cu 0.06 3.74 5.06; Al -3.40 1.41 5.13; Cu 2.14 6.03 1.49; Cu -3.58 -5.42 1.14; Al 0.16 -3.57 -5.58; Cu -4.18 -1.09 5.14; Al -2.05 -1.17 6.53; Al 3.62 5.09 3.18; Al -3.37 -3.47 5.12; Cu 0.06 0.09 7.15; Cu -1.97 -4.83 -4.94; Al -4.10 -4.77 -3.50; Al -1.18 -1.22 -7.03; Al 1.49 -1.27 -6.97; Al -2.08 -5.87 3.72; Cu 2.27 4.89 -4.90; Cu 2.27 1.22 -6.97; Cu -1.99 1.24 -7.06; Al -4.09 -0.06 -6.35; Al 0.83 -2.35 7.16; Al 0.83 2.53 7.15; Al 2.18 5.07 5.75; Al -1.19 3.63 -7.01; Al 1.47 3.61 -6.97; Cu -1.95 -3.62 -7.00; Al -2.05 1.37 7.81; Cu -4.19 0.12 7.19; Al 3.53 -2.31 7.19; Al 3.53 2.56 7.19; Al 0.14 1.18 -8.39; Cu 0.07 -4.79 7.14; Cu -4.20 -7.11 2.93; Al -2.05 -3.51 7.81; Al 2.18 0.04 8.58; Cu -4.19 -5.94 5.11; Al -4.10 -4.93 -6.33; Al -4.10 -2.42 -7.72; Al -4.12 2.50 -7.71; Al -2.06 -6.03 6.51; Al 0.18 -3.80 -8.40; Cu 0.05 1.30 9.23; Al -0.73 -1.19 9.22; Al -2.75 -0.13 -9.00; Al 2.89 -0.06 -8.96; Cu 2.28 6.08 -6.98; Cu -4.18 -4.74 7.20; Cu 2.28 2.38 -9.14; Cu 2.29 -2.49 -9.15; Cu -2.00 -2.46 -9.23; Cu -2.11 2.44 -9.25; Al 0.09 -1.25 -9.74; Cu 0.05 -3.58 9.22; Al -3.40 -1.13 9.27; Al -0.75 3.68 9.20; Al 2.18 4.91 8.59; Cu -4.17 1.34 9.27; Al 2.18 -2.30 9.90; Al 2.18 2.57 9.90; Al -2.62 -4.90 -8.95; Al 0.07 3.55 -9.93; Al 2.99 4.72 -8.94; Cu -4.18 -3.55 9.28; Al -2.05 1.14 10.59; Cu 1.25 0.81 -10.77; Al -1.18 1.05 -11.02; Al 0.81 -0.02 11.13; Al -2.04 -3.63 10.61; Al -4.18 1.41 -10.56; Al -3.41 -6.00 9.28; Al -0.98 -3.82 -10.99; Al -4.07 -3.20 -10.49; Cu 0.12 -2.43 11.45; Cu 0.12 2.42 11.49; Al 2.19 -1.70 -11.47; Al 3.65 0.16 11.38; Al -2.09 -1.31 -11.84; Al 2.28 3.12 -11.47; Al 0.77 4.82 11.12; Cu 1.54 5.59 -10.86; Cu -4.16 -2.29 11.39; Al -2.00 3.67 12.02; Cu -4.04 -5.90 -10.58; Al 3.59 5.00 11.29; Cu -4.16 -7.20 11.39"}, "run_times": ["relaxations with the learned potential PET-MAD, which propose the guest's sites, 3 runs (96 to 138 atoms): 210 to 389 s each on 16 vCPUs (AMD EPYC, Intel Xeon).", "r²SCAN relaxation, 12 runs (96 to 139 atoms): 90 to 292 s each on 8 vCPUs (AMD EPYC).", "r²SCAN single point, with a search for lower electronic states, in the DFT code, 2 runs (96 to 97 atoms): 303 to 489 s each on 8 vCPUs (AMD EPYC).", "PBEsol stresses of the perfect crystal, for its lattice, in the DFT code (6 atoms): 51 s on 16 vCPUs (AMD EPYC).", "PBEsol single point, with a search for lower electronic states, in the DFT code, 2 runs (96 to 97 atoms): 140 to 204 s each on 8 vCPUs (AMD EPYC).", "RPBE stresses of the perfect crystal, for its lattice, in the DFT code (6 atoms): 49 s on 16 vCPUs (AMD EPYC).", "RPBE single point, with a search for lower electronic states, in the DFT code, 2 runs (96 to 97 atoms): 136 to 281 s each on 8 vCPUs (AMD EPYC).", "r²SCAN single point, with a search for lower electronic states, in the DFT code, 6 runs (138 to 139 atoms): 29 to 59 s each on one H200.", "r²SCAN single point, with a search for lower electronic states, in the DFT code, 4 runs (138 to 139 atoms): 32 to 58 s each on one H100.", "PBEsol single point, with a search for lower electronic states, in the DFT code, 4 runs (138 to 139 atoms): 18 to 28 s each on one H200.", "RPBE single point, with a search for lower electronic states, in the DFT code, 2 runs (139 atoms): 20 to 28 s each on one H100.", "RPBE single point, with a search for lower electronic states, in the DFT code, 3 runs (138 to 139 atoms): 17 to 25 s each on one H200.", "r²SCAN relaxation, 3 runs (138 to 139 atoms): 14 to 22 s each on one H100.", "r²SCAN relaxation, 4 runs (138 to 139 atoms): 12 to 19 s each on one H200.", "PBEsol single point, with a search for lower electronic states, in the DFT code (139 atoms): 27 s on one H100."]}